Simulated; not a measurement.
{"formula": "LaPtAuSn2", "space_group": "P4/nmm", "property": "Mössbauer parameters", "of": {"nucleus": "197Au"}, "method": {"name": "r²SCAN", "program": "dft", "known_error": "Those of linear gold(I) were 11 to 38% too small, and those of square-planar gold(III) up to 1.9 mm/s off, most of all where the measured one is near zero."}, "notes": ["Spin–orbit coupling is left out, which can move the gradients at and beside Pt, Au and Sn. In our tests it moved some heavy elements' by next to nothing, and Bi's in Bi₂Se₃ by over half.", "The line was fitted to shifts from −1.47 to +2.45 mm/s, so one outside that range may be further off."], "values": {"sites": {"Au": {"isomer_shift_mm_per_s": null, "quadrupole_splitting_mm_per_s": -1.58, "Vzz_1e21_V_per_m2": -14.9, "asymmetry": 0, "Vzz_axis": "along c"}}}, "structure": {"origin_choice": 2, "cell": {"a": 4.649, "c": 10.838}, "sites": [["La", "2c", 0.25, 0.25, 0.2475], ["Pt", "2c", 0.25, 0.25, 0.6215], ["Au", "2a", 0.75, 0.25, 0], ["Sn", "2b", 0.75, 0.25, 0.5], ["Sn", "2c", 0.25, 0.25, 0.8618]], "relaxed_in": "r²SCAN", "starting_structure": "a guess, made by putting other elements into a known structure and scaling its cell"}, "ground_state": {"method": "r²SCAN", "program": "dft", "energy_above_hull_meV_per_atom": 0, "magnetic_order": "none"}, "notes_on_the_results": {"notes": ["The parameters are for atoms at rest. Velocities are for the γ ray of 77.3 keV. The splitting has the sign of eQVzz, for the ground level's tabulated quadrupole moment Q of +547 mb (Stone, IAEA, INDC(NDS)-0833, 2021).", "At Au the isomer shift comes out as +2.51 mm/s.", "By Löwdin's projections in the DFT code, Au's d orbitals hold 9.65 electrons, and dxy + dx²−y² − (dxz + dyz)/2 − dz² is +0.03, with z along the axis of Vzz. These counts move charge from anions to cations, so they compare only between sites with like neighbours, and to about 0.03 electron. A positive imbalance makes Vzz more positive, but uneven p orbitals, which aren't counted, often outweigh it.", "The isomer shift is against a source in Pt, from the density at the nucleus by a straight line that is fitted to the measured shifts of 12 sites. It misses those by nearly a fifth of their range, so the shift isn't given as a value."]}, "run_times": {"this_property": ["r²SCAN single point with electric field gradients (10 atoms, 1,620 k-points): 70 s on 4 vCPUs (Intel Xeon).", "r²SCAN single point with electric field gradients on a coarser k-mesh as a check (10 atoms, 784 k-points): 90 s on 4 vCPUs (Intel Xeon).", "r²SCAN single point (10 atoms, 384 k-points): 34 s on 4 vCPUs (Intel Xeon).", "Together these used 13 vCPU-minutes."]}}